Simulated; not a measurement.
{"formula": "Hf3GeO8", "space_group": "I-42m", "property": "band gap under pressure", "method": {"name": "r²SCAN, from cells of slightly less and more volume with the shape and atoms relaxed, at 0 K", "program": "dft", "known_error": "In our tests of r²SCAN on nine mostly stiff crystals without moments, the gap's dE/d ln V was on average 1.0 eV from the measured one and its dE/dP 7 meV per GPa, though a soft crystal's error per GPa can be many times that."}, "notes": ["The slopes leave out spin–orbit coupling, which can change them.", "The remaining notes are on the crystal's structure and ground state.", "The gap in r²SCAN is typically 20 to 30% too narrow, by our tests."], "structure": {"cell": {"a": 4.984, "c": 10.441}, "sites": [["Hf", "2a", 0, 0, 0], ["Hf", "4d", 0, 0.5, 0.25], ["Ge", "2b", 0, 0, 0.5], ["O", "8i", 0.1966, 0.1966, 0.1599], ["O", "8i", 0.2148, 0.2148, 0.4113]], "relaxed_in": "r²SCAN", "starting_structure": "a calculated one from the Materials Project"}, "values": {"gap_slope_with_pressure_meV_per_GPa": 7.0, "gap_slope_with_log_volume_eV": -1.59, "least_direct_gap_slope_with_log_volume_eV": -3.27, "hydrostatic_bulk_modulus_GPa": 227}, "ground_state": {"method": "r²SCAN", "program": "dft", "energy_above_hull_meV_per_atom": 12, "band_gap_eV": 5.22, "band_gap_with_spin_orbit_eV": 5.18, "magnetic_order": "none"}, "notes_on_the_results": {"notes": ["With 2% less and more volume (steps of 0.02 in ln V), and the shape and atoms relaxed, the pressure changes by +4.75 and −4.34 GPa, which is a bulk modulus of 227 GPa. Each 1% of volume changes a by 0.27% and c by 0.45%.", "The r²SCAN gap changes by +32 meV when squeezed and by −32 meV when stretched, so dE/d ln V is −1.59 eV and dE/dP is 7.0 meV per GPa.", "The least direct gap changes by +64 meV when squeezed and by −67 meV when stretched, so its dE/d ln V is −3.27 eV and its dE/dP is 14.4 meV per GPa."]}, "run_times": {"this_property": ["r²SCAN relaxation in a fixed cell, 5 runs (12 atoms, 288 k-points): from 7 s (2 steps) to 39 s (5 steps) on 16 vCPUs (AMD EPYC), summing to 79 s.", "r²SCAN single point with band energies, 3 runs (12 atoms, 75 k-points, bands at 22 k-points): 8 to 14 s each on 4 vCPUs (AMD EPYC), summing to 36 s.", "Together these used 23 vCPU-minutes."]}}